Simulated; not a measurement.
{"formula": "Y3GeO7", "space_group": "C222_1", "property": "band gap and magnetic moments under pressure", "method": {"name": "r²SCAN, from cells of slightly less and more volume with the shape and atoms relaxed, at 0 K", "program": "dft", "known_error": "In our tests of r²SCAN on nine mostly stiff crystals without moments, the gap's dE/d ln V was on average 1.0 eV from the measured one and its dE/dP 7 meV per GPa, though a soft crystal's error per GPa can be many times that, and those tests say nothing of a magnet's slopes."}, "notes": ["The remaining notes are on the crystal's structure and ground state.", "Where the moments lie on non-metals, the gap in r²SCAN can be far narrower than a hybrid functional's.", "r²SCAN can choose the wrong magnetic order, or give one to a crystal that really has none."], "caution": "Some of these results are doubtful; see the notes after them.", "structure": {"cell": {"a": 7.468, "b": 10.108, "c": 7.345}, "sites": [["Y", "4a", 0.0271, 0, 0], ["Y", "8c", 0.2289, 0.272, 0.7549], ["Ge", "4a", 0.4863, 0, 0], ["O", "4b", 0, 0.134, 0.25], ["O", "4b", 0, 0.5609, 0.25], ["O", "4b", 0, 0.8625, 0.25], ["O", "8c", 0.189, 0.3874, 0.0317], ["O", "8c", 0.1964, 0.3749, 0.4744]], "relaxed_in": "r²SCAN", "starting_structure": "a calculated one from the Alexandria database"}, "values": {"gap_slope_with_pressure_meV_per_GPa": null, "gap_slope_with_log_volume_eV": null, "least_direct_gap_slope_with_log_volume_eV": null, "log_moment_slope_with_log_volume": 0.19, "hydrostatic_bulk_modulus_GPa": 159}, "ground_state": {"method": "r²SCAN", "program": "dft", "energy_above_hull_meV_per_atom": 92, "band_gap_eV": 0.41, "magnetic_order": "ferromagnetic", "kind_of_order_is_decided_in_this_method": false}, "notes_on_the_results": {"notes": ["With 2% less and more volume (steps of 0.02 in ln V), and the shape and atoms relaxed, in the same magnetic order, the pressure changes by +3.37 and −3.01 GPa, which is a bulk modulus of 159 GPa. Each 1% of volume changes a by 0.41%, b by 0.37% and c by 0.22%.", "The r²SCAN gap changes by +11 meV when squeezed and by −22 meV when stretched. Those make no single slope. The squeezed side alone gives a dE/d ln V of −0.54 eV and the stretched side −1.08, and neither counts as a result.", "The least direct gap changes by +12 meV when squeezed and by −23 meV when stretched. Those make no single slope. The squeezed side alone gives a dE/d ln V of −0.62 eV and the stretched side −1.16, and neither counts as a result.", "The integral of the spin density's size, which is 0.10 μB per atom, changes by −0.37% when squeezed and by +0.40% when stretched, so d ln m/d ln V is 0.19. The net moment doesn't change.", "The remaining notes are on the crystal's structure and ground state.", "The magnetic order is undecided, since the lowest states are too close to rank with confidence.", "The gap depends on the order: in r²SCAN and on the same k-points, another state, with opposed spins and no net moment, has a gap that is 0.09 eV wider."]}, "run_times": {"this_property": ["r²SCAN relaxation in a fixed cell, 8 runs (22 atoms, 144 k-points, spin-polarised): from 31 s (1 step) to 1.9 min (5 steps) on 16 vCPUs (AMD EPYC), summing to 10 min.", "r²SCAN single point with band energies, 3 runs (22 atoms, 144 k-points, spin-polarised): from 28 s (bands at 41 k-points) to 39 s (bands at 37 k-points) on 16 vCPUs (AMD EPYC), summing to 1.7 min.", "Together these used 3.2 vCPU-hours."]}}